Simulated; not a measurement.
{"formula": "Ni3V2O8", "space_group": "Cmce", "property": "relaxed structure and ground state", "method": {"name": "AM05", "program": "VASP 6.6.1", "in_general": "The crystal is relaxed with density functional theory in VASP, a plane-wave PAW code, using AM05, a GGA functional, with spin. DFT starts from a learned potential's guess (PET-MAD or PET-OMat) where that lies near the starting structure, and from the starting structure too where the guess goes far. A few collinear magnetic orders are tried wherever a moment survives, and the relaxation keeps the starting symmetry unless such an order lowers it. All this is at 0 K, for perfectly ordered crystals, without zero-point energy, spin–orbit coupling, a Hubbard U or long-range dispersion forces. VASP gives the energies, forces and stresses, and our own optimiser moves the atoms and the cell, with the stress corrected for the finite cutoff."}, "structure": {"cell": {"a": 5.816, "b": 11.334, "c": 8.142}, "sites": [["Ni", "4a", 0, 0, 0], ["Ni", "8e", 0.25, 0.1291, 0.25], ["V", "8f", 0, 0.1251, 0.6171], ["O", "8f", 0, -0.0005, 0.245], ["O", "8f", 0, 0.2459, 0.2304], ["O", "16g", 0.2391, 0.1176, 0.4947]], "relaxed_in": "AM05", "starting_structure": "a measured one from the Crystallography Open Database", "before_relaxation": {"space_group": "Cmce", "cell": {"a": 5.933, "b": 11.385, "c": 8.239}, "sites": [["Ni", "4a", 0, 0, 0], ["Ni", "8e", 0.25, 0.131, 0.25], ["V", "8f", 0, 0.124, 0.62], ["O", "8f", 0, 0.001, 0.241], ["O", "8f", 0, 0.249, 0.233], ["O", "16g", 0.237, 0.121, 0.495]]}}, "values": {"volume_Å3_per_atom": 10.32, "density_g_per_cm3": 5.02, "band_gap_eV": 0.64, "least_direct_gap_eV": 0.67, "magnetic_order": "ferrimagnetic", "net_spin_moment_μB_per_formula_unit": 2.0, "largest_atomic_spin_moment_μB": 1.42}, "measured": ["Measured at an unlisted temperature: a = 5.933 Å, b = 11.385 Å and c = 8.239 Å (Isasi, Journal of Alloys and Compounds 322, 89, 2001; COD 1526438). The relaxed volume is 3.6% smaller. In the measured cell, the relaxed fractional coordinates put every atom within 0.05 Å of its measured place."], "notes_on_the_results": {"notes": ["Relaxed Ni₃V₂O₈: space group Cmce, 26 atoms in the primitive cell, 10.32 Å³ per atom, 5.02 g/cm³", "Neighbours: Ni1 has 6 O (2 at 1.99 and 4 at 2.02 Å) [NiO₆ octahedron, angles 83 to 97°]. Ni2 has 6 O (2 at 1.97, 2 at 2.00 and 2 at 2.07 Å) [NiO₆ octahedron, angles 87 to 96°]. V has 4 O (2 at 1.71, 1 at 1.73 and 1 at 1.80 Å) [VO₄ tetrahedron]. O1 has 1 V at 1.80 Å and 3 Ni (1 at 1.99 and 2 at 2.07 Å). O2 has 1 V at 1.73 Å and 2 Ni at 1.97 Å. O3 has 1 V at 1.71 Å and 2 Ni at 2.00 and 2.02 Å. The shortest Ni–Ni distance is 2.90 Å, Ni–V 3.32 Å and V–V 3.42 Å.", "Elemental O couldn't be calculated in AM05, so there is no formation energy.", "Magnetism: undecided, since the lowest states are too close to rank with confidence. One has opposed spins and no net moment, and the results here are for another, which is ferrimagnetic, with a net moment of 2.00 μB per formula unit (μ₀M = 0.174 T). Spins are opposed in half of the Ni1–Ni2 pairs at 2.90 Å and in all of the Ni2–Ni2 pairs at 2.91 Å. The moments within atomic spheres, whose radii are about 0.4 of each atom's shortest bond and so grow with it, are Ni1 1.42; Ni2 ±1.41; V 0.05; O1 0.07; O3 0.08 and 0.00 μB.", "This is the lowest state found from 18 collinear starts. On the structure relaxed from parallel spins, rougher runs with fewer k-points give the states these energies in meV per Ni, by the share of pairs that are opposed: this order (half of Ni1–Ni2 at 2.91 Å, all of Ni2–Ni2 at 2.91 Å, none of Ni1–Ni1 at 5.01 Å and all of Ni2–Ni2 at 5.04 Å), −8.8; half of Ni1–Ni2 at 2.91 Å, all of Ni2–Ni2 at 2.91 Å, all of Ni1–Ni1 at 5.01 Å and all of Ni2–Ni2 at 5.04 Å, −8.4; half of Ni1–Ni2 at 2.91 Å, all of Ni2–Ni2 at 2.91 Å, all of Ni1–Ni1 at 5.01 Å and none of Ni2–Ni2 at 5.04 Å, −6.1; all of Ni1–Ni2 at 2.91 Å, none of Ni2–Ni2 at 2.91 Å, none of Ni1–Ni1 at 5.01 Å and none of Ni2–Ni2 at 5.04 Å, −4.0; parallel, 0. With each relaxed and with the full k-points, this state lies 10.5 meV per Ni below parallel spins. The list leaves out further states, from −5.1 up.", "Band gap (AM05): 0.64 eV, from the top of the valence bands at the zone-boundary point k = (0, 1, 0) in the majority spin to the bottom of the conduction bands at the zone-boundary point k = (0, 0, 0.5) in the other. The least direct gap within one spin is 0.67 eV, at a point near k = (0.02, 0.41, 0.45). Here k is in the reciprocal axes of the conventional cell."]}, "run_times": {"this_calculation": ["The learned potential PET-OMat, first guess at the structure, which DFT may not use (26 atoms): 10 s on 4 vCPUs (AMD EPYC).", "VASP, AM05 single point, 24 runs: from 92 s (26 atoms, 45 k-points, spin-polarised, light settings) to 9.7 min (52 atoms, 24 k-points, spin-polarised, light settings) on 32 vCPUs, summing to 1.8 h.", "The learned potential PET-OMat, finite-difference Hessian to precondition DFT's relaxation, 3 runs (26 atoms): 17 to 19 s each on 4 vCPUs (AMD EPYC), summing to 54 s.", "VASP, AM05 relaxation, 3 runs (26 atoms, spin-polarised): from 11 min to 13 min (both of those: 48 k-points, 4 steps) on 32 vCPUs, summing to 35 min.", "VASP, AM05 single point with band energies (26 atoms, 81 k-points, bands at 216 k-points, spin-polarised): 72 min on 32 vCPUs (AMD EPYC).", "Together these used 116 vCPU-hours."]}}